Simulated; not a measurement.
{"formula": "MgCuSn2P4", "space_group": "I-4", "property": "Bader charges", "method": {"name": "r²SCAN, with Bader's analysis of the density", "program": "our DFT code", "known_error": "In our tests on over 100 crystals, our DFT code's and VASP's mean charges of an element differed by 0.01 e in the median, and by about 0.3 e at most, in perchlorates, where our DFT code's match a calculation with all the electrons."}, "notes": ["A Bader charge is not an oxidation state: in a salt it's usually smaller, and in an alloy it also counts how the atoms share the space.", "Our own script averages the atoms' charges, and gives any maximum of the density on a bond between two like atoms of a non-metal or metalloid to those atoms.", "Electrons between the atoms, as in an electride, count as an atom's unless the density has a maximum there.", "The values leave out spin–orbit coupling.", "The remaining notes are on the crystal's structure and ground state.", "r²SCAN puts grey tin, the reference for Sn, about 0.1 eV per atom too far below white tin, the metal (against the real difference in Mehl et al., arXiv:2010.07168). So a metal's formation energy can be about 0.1 eV too high for each Sn atom, as our fit to measured intermetallics also finds, with a wide scatter. That changes its energy above the hull only where elemental Sn is a competing phase."], "values": {"mean_charges_e": {"Mg": 1.6, "Cu": 0.33, "Sn": 0.98, "P": -0.97}, "mean_basin_volumes_Å3": {"Mg": 6.8, "Cu": 14.7, "Sn": 22.5, "P": 29.4}}, "structure": {"cell": {"a": 5.692, "c": 11.374}, "sites": [["Mg", "2a", 0, 0, 0], ["Cu", "2c", 0, 0.5, 0.25], ["Sn", "2b", 0, 0, 0.5], ["Sn", "2d", 0, 0.5, 0.75], ["P", "8g", 0.2311, 0.269, 0.1333]], "relaxed_in": "r²SCAN", "starting_structure": "a calculated one from the Open Quantum Materials Database"}, "ground_state": {"method": "r²SCAN", "program": "our DFT code", "energy_above_hull_meV_per_atom": 90, "magnetic_order": "none"}, "run_times": {"this_property": ["Our DFT code, r²SCAN single point with Bader charges (8 atoms, 432 k-points): 59 s on 4 vCPUs (Intel Xeon)."]}}